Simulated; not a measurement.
{"formula": "CuNb2O6", "space_group": "P-1", "property": "effective masses", "method": {"name": "r²SCAN without spin–orbit coupling or phonons, as the bare bands' conductivity masses, averaged over each edge's carriers at 300 K", "program": "The DFT code and BoltzTraP2 26.3.1", "known_error": "We have no test on magnets or on bands as narrow as its electrons' and holes', whose masses depend strongly on the functional, and whose real carriers often hop as small polarons."}, "notes": ["A carrier's mass is the harmonic mean over directions.", "The distance to the next band is the least at one k-point, among the states within 0.1 eV of the edge.", "The moments are held in their order, which a real crystal may have lost at 300 K. Another order, even of nearly the same energy, can halve or double a heavy mass.", "Values are capped at 50 mₑ. A heavier mass is only rough, and the interpolation's noise can make it far too light.", "The remaining notes are on the crystal's structure and ground state.", "r²SCAN can choose the wrong magnetic order, or give one to a crystal that really has none."], "caution": "Some of these results are doubtful; see the notes after them.", "structure": {"cell": {"a": 3.849, "b": 5.148, "c": 6.534, "alpha": 66.04, "beta": 85.95, "gamma": 71.2}, "sites": [["Cu", "1a", 0, 0, 0], ["Nb", "2i", 0.1712, 0.636, 0.6416], ["O", "2i", 0.0152, 0.9746, 0.7085], ["O", "2i", 0.2442, 0.3052, 0.8974], ["O", "2i", 0.3134, 0.3937, 0.4263]], "relaxed_in": "r²SCAN", "starting_structure": "a calculated one from the Open Quantum Materials Database"}, "values": {"electron_mass_mₑ": 6.8, "electron_masses_by_direction_mₑ": {"at 8° from b": 2.6, "at 9° from the normal to the bc plane": 28, "at 2° from the normal to the ab plane": "over 50"}, "electron_density_of_states_mass_mₑ": 9.2, "effective_density_of_conduction_states_at_300_K_per_cm3": 6.9e+20, "distance_to_the_next_conduction_band_of_its_spin_eV": 1.65, "hole_mass_mₑ": 4.0, "hole_masses_by_direction_mₑ": {"at 7° from b": 1.9, "at 8° from the normal to the ab plane": 5.2, "at 3° from the normal to the bc plane": 42}, "hole_density_of_states_mass_mₑ": 6.2, "effective_density_of_valence_states_at_300_K_per_cm3": 3.9e+20, "distance_to_the_next_valence_band_of_its_spin_eV": 0.22}, "ground_state": {"method": "r²SCAN", "program": "dft", "energy_above_hull_meV_per_atom": 31, "magnetic_order": "antiferromagnetic"}, "notes_on_the_results": {"notes": ["Electrons: 2.59 mₑ at 8° from b, 27.5 at 9° from the normal to the bc plane and 54 at 2° from the normal to the ab plane, with a harmonic mean of 6.80. Their density-of-states mass, with all bands and valleys, is 9.15 mₑ. At the edge's own wavevector, the next band of its spin lies 2.04 eV higher. Among the states within 0.1 eV of the edge, that vertical distance falls to about 1.65 eV.", "The gap of these bands, 1.56 eV, is well under HSE06's, 3.77, but HSE06 can overstate the gaps of such compounds, so either may be the nearer.", "The magnetic cell is twice as large as the crystal's primitive cell. That folds the bands, so the next band can be the same one, brought from another wavevector.", "The remaining notes are on the crystal's structure and ground state.", "Another structure of this formula, a measured one (COD 1006090) in space group P2_1/c, lies 29 meV per atom below the crystal.", "A non-collinear magnetic order, of which none was calculated, is likely to be lower.", "Without a U, the gap in r²SCAN of a compound with moments on an open d shell can be several times too narrow."]}, "run_times": {"this_property": ["r²SCAN single point with band energies, 5 runs (18 atoms, 196 k-points, spin-polarised): from 22 s (bands at 72 k-points) to 44 s (bands at 320 k-points) on 16 vCPUs (AMD EPYC), summing to 2.7 min.", "BoltzTraP2, band interpolation and Boltzmann transport (18 atoms, 6 bands, 457 irreducible k-points): 12 s on 4 vCPUs (AMD EPYC).", "Together these used 43 vCPU-minutes."]}}